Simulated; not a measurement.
{"subject": "Diffusion of one Mo adatom on two layers of pseudomorphic Zn on Cu(111)", "series": ["Adatoms on two layers of pseudomorphic Zn on Cu(111), in which the adatom changes", "Mo adatoms on Cu(111), with a pseudomorphic cap beneath them, in which the cap changes"], "substrate": "The cell has Cu₄₈Zn₃₂ and one adatom, in 10.07 × 10.07 Å at 60°, and is 23.7 Å high. It was cut from the fcc crystal (a = 3.561 Å in r²SCAN+rVV10), with close-packed rows along x, and its lowest 32 atoms are held. The added element's arrangement is a chosen model, begun on the sites that continue the metal's own stacking, and wasn't compared with others, such as mixed, clustered or misfitted ones. The clean slab was relaxed in each semilocal method, also from one random shake, which found nothing lower by over 0.02 eV. No other reconstruction was tried, whatever the real face does.", "method": {"r²SCAN+rVV10": "Plane-wave PAW in the DFT code, with a cutoff of 450 eV (the middle of a smooth one), 3 × 3 k-points centred on Γ, Gaussian smearing of 0.15 eV extrapolated to zero, and a dipole correction. Spin is collinear, with a free moment. Each site and saddle is converged to 0.03 eV/Å on DFT's own forces, and each saddle's DFT curvature along its path is negative or nearly zero, unless a doubt says otherwise. Forces had an SCF tolerance of 1e-6 eV an atom, which is looser than the default. Each energy had the default, and the program's search for lower electronic states.", "PBEsol": "Converged in the same way at its own lattice constant (+0.1%), with a cutoff of 420 eV. Its points began at r²SCAN+rVV10's, and it had no search of its own for other sites or paths.", "RPBE": "Converged in the same way at its own lattice constant (+3.2%), with a cutoff of 420 eV. Its points began at r²SCAN+rVV10's, and it had no search of its own for other sites or paths.", "search": "The learned potential PET-MAD-S v1.6.0 and then PET-OMAD-S v1.0.0, corrected to this case's 32 r²SCAN+rVV10 points, proposed the structures. From 6 unlike places it found 1 site and traced 1 path between sites. Exchange with the surface's atoms isn't covered. Every energy here is DFT's, but which sites a saddle joins, and the stability of each point in other directions, rest on that corrected potential.", "left_out": "The energies have no zero-point or thermal part, and no spin–orbit coupling. The cell is neutral, and the surface has no defects but those named."}, "known_errors": ["No measurement on a strained, capped, alloyed or partly covered metal was compared. Against 87 measured barriers on flat faces, mostly of metals, r²SCAN+rVV10's median error is 26% (0.08 eV), more often too high than too low, which misses our mark of 20%. Between cases that share an adatom or a substrate and differ by over 0.1 eV, it has the right order in 169 of 186 pairs, with a mean error of 47% of the mean difference. The measurements have errors too, and those of different laboratories sometimes differ severalfold. On the 67 that all three have, the median errors are 25% in r²SCAN+rVV10, 26% in PBEsol and 19% in RPBE.", "Against 26 measured adsorption energies of metal atoms, nearly all on metals, r²SCAN+rVV10's median error is 26% (0.53 eV; always guessing the measured median gives 15%), and it binds too strongly in 21. That misses our mark of 10%.", "A harder search from other starts, begun on another potential, was made for 24 random cases of this sort. It changed none of 31 barriers by over 0.03 eV, and 2 more had a value in only one of the searches. Rearranged structures are only met by chance, and it met one over 0.1 eV below the usual search's lowest in 1 of those cases. In one its lowest site was 1.6 eV (20%) higher.", "In 15 random cases on flat metals, two more layers with a finer k-mesh and more vacuum changed barriers by a mean of 0.01 eV (2% of their mean size) and at most 0.03 eV, and adsorption energies by a mean of 0.04 eV (1% or less of their mean size) and at most 0.14 eV. In 1 case the larger cell gave no barrier. In one more the two cells' lowest sites were unlike structures, 2.8 eV apart.", "In 11 random cases on flat metals, a wider cell changed barriers by a mean of 0.01 eV (3% of their mean size) and at most 0.07 eV, and adsorption energies by a mean of 0.04 eV (1% of their mean size) and at most 0.11 eV. In one more the two cells' lowest sites were unlike structures, 1.1 eV apart."], "meanings": "An adsorption energy is from the clean slab and the free atom, and is negative where the atom binds. A barrier for hopping is the highest saddle on the lowest route that was found from the adatom's lowest site to a copy of it, less that site's energy. A structure counts as rearranged, and not as a site, if an atom of the slab has left its place, or if the adatom lies over 2 Å below where it would touch the slab from above (by covalent radii).", "doubts": ["Some of these results are doubtful; see the notes after them."], "energies_eV": {"barrier for hopping, in the easiest direction": {"r²SCAN+rVV10": 0.079, "PBEsol": 0.62, "RPBE": 0.517}, "adsorption energy": {"r²SCAN+rVV10": -1.79, "PBEsol": -2.657, "RPBE": -1.813}}, "not_found": ["The adsorption energy in the rearranged structure isn't given in r²SCAN+rVV10, as a structure that it uses has a whole endless row of the surface slid along, which only so small a cell allows."], "agreement_between_methods": ["The barrier for hopping spans 0.541 eV among these 3 methods, or 133% of their mean size.", "The adsorption energy spans 0.867 eV among these 3 methods, or 42% of their mean size.", "They agree on the sign of each energy that more than one of them gives."], "rates_per_second": {"about": "At 25, 100, 250 and 400 °C, for crossing one copy of that saddle from the site that its barrier counts from, by transition-state theory with no tunnelling or recrossing. Every method takes r²SCAN+rVV10's prefactors, which treat the adatom alone, on a held slab, as a quantum harmonic oscillator. The prefactors haven't been checked against measurements, and an error of 0.1 eV in a barrier changes a rate 49-fold at 25 °C and 5.6-fold at 400 °C.", "hopping, in the easiest direction": {"prefactor": "9.7e12, 9.6e12, 9.5e12, 9.4e12 (from vibrations of 3.3, 3.3 and 4.9 THz at the site, and 1.5 and 4.0 THz across the saddle)", "note": "The barrier is under 3 kT from 100 °C in r²SCAN+rVV10. The motion is then no longer by separate hops, and the rate is only a scale.", "r²SCAN+rVV10": "4.5e11, 8.2e11, 1.6e12, 2.4e12", "PBEsol": "3.2e2, 4.0e4, 1.0e7, 2.1e8", "RPBE": "1.8e4, 9.9e5, 9.9e7, 1.3e9", "fastest_over_slowest": "1.4e9, 2.0e7, 1.6e5, 1.1e4"}}, "routes_in_r²SCAN+rVV10": {"barrier for hopping, in the easiest direction": "Routes of this height span the whole plane. On the corrected potential one of them has 1 move, of 2.5 Å, and advances by (-1.3, -2.2) Å."}, "sites_and_saddles_in_r²SCAN+rVV10": {"lowest site": {"nearest_neighbours_A": "1 Zn at 2.42, 6 Zn at 2.79", "height_over_the_clean_slab's_outermost_atom_A": 1.72, "most_displaced_atom_of_the_slab": "Zn, by 0.70 Å", "adatom's_Bader_charge_e": 0.23, "adatom's_Hirshfeld_moment_muB": 2.87, "cell's_moment_muB": 3.02, "change_in_the_work_function_eV": -0.61, "atoms_around_the_adatom_A": "Mo 0.00 0.00 0.00; Zn 0.01 0.01 -2.42; Zn -2.51 0.00 -1.21; Zn 1.26 2.18 -1.20; Zn 2.52 0.00 -1.20; Zn -1.25 2.18 -1.22; Zn -1.26 -2.17 -1.22; Zn 1.26 -2.17 -1.22"}, "saddle of the hop": {"energy_over_the_lowest_site_eV": 0.079, "place": "a bridge", "nearest_neighbours_A": "1 Zn at 2.65, 1 Zn at 2.66, 1 Zn at 2.88, 1 Zn at 2.90", "height_over_the_clean_slab's_outermost_atom_A": 1.99, "most_displaced_atom_of_the_slab": "Zn, by 0.32 Å", "adatom's_Bader_charge_e": 0.32, "adatom's_Hirshfeld_moment_muB": 4.39, "cell's_moment_muB": 4.56, "change_in_the_work_function_eV": -0.83, "adatom's_rough_share_of_the_motion_along_the_path": 0.74, "atoms_around_the_adatom_A": "Mo 0.00 0.00 0.00; Zn -1.32 -0.05 -2.30; Zn 1.34 -0.05 -2.30; Zn 0.01 2.14 -1.93; Zn 0.01 -2.21 -1.87; Zn -2.51 2.15 -1.95; Zn 2.54 2.15 -1.95; Zn -2.52 -2.23 -1.94; Zn 2.54 -2.23 -1.94"}, "rearranged structure": {"energy_over_the_lowest_site_eV": -0.222, "nearest_neighbours_A": "1 Zn at 2.47, 1 Zn at 2.95, 2 Zn at 2.96", "height_over_the_clean_slab's_outermost_atom_A": 1.78, "most_displaced_atom_of_the_slab": "Zn, by 1.62 Å, with its neighbours 2 Zn at 2.44, 1 Zn at 2.45, 1 Mo at 2.47 Å", "adatom's_Bader_charge_e": 0.33, "adatom's_Hirshfeld_moment_muB": 3.97, "cell's_moment_muB": 4.23, "change_in_the_work_function_eV": -0.66, "atoms_around_the_adatom_A": "Mo 0.00 0.00 0.00; Zn -0.01 -0.03 -2.47; Zn 1.24 2.15 -1.60; Zn -1.26 2.15 -1.59; Zn 2.50 -0.02 -1.60; Zn -2.52 -0.02 -1.58; Zn 1.24 -2.19 -1.59; Zn -1.26 -2.20 -1.59"}}, "clean_surface": {"work_function_eV": {"r²SCAN+rVV10": 4.46, "PBEsol": 4.41, "RPBE": 4.07}, "top_layer's_d_band_centre_from_the_Fermi_level_eV": {"r²SCAN+rVV10": {"Zn": -7.56}}}, "free_atom": {"moment_muB": {"r²SCAN+rVV10": 6.0, "PBEsol": 6.0, "RPBE": 6.0}}, "notes_on_the_results": {"doubts": ["The search met a structure in which the atom has gone beneath the surface, or displaced or reacted with its atoms, and which is 0.22 eV lower in r²SCAN+rVV10. So any barriers are those of a metastable adatom, and the barrier to that structure, which wasn't calculated, may be lower.", "At the rearranged structure an atom far from the adatom has moved by 1.5 Å, so its energy probably depends on the cell's size.", "The methods give the adatom unlike spins at its lowest site, with 2.9 μB in r²SCAN+rVV10, 1.2 μB in PBEsol and 2.0 μB in RPBE."]}, "run_times": ["r²SCAN+rVV10 relaxation of a bulk metal in the DFT code (1 atoms): 8 s on 8 vCPUs (AMD EPYC).", "r²SCAN+rVV10 relaxation of a clean slab (80 atoms): 428 s on 16 vCPUs (AMD EPYC).", "search for sites and paths on the learned potential PET-MAD-S v1.6.0 (81 atoms): 287 s on 8 vCPUs (AMD EPYC).", "r²SCAN+rVV10 single points that steer the search in the DFT code, 11 runs (81 atoms): 170 to 640 s each on 16 vCPUs (AMD EPYC, AMD EPYC 9755, Intel Xeon).", "search for sites and paths on the learned potential PET-OMAD-S v1.0.0, corrected to the DFT points so far, 3 runs (81 atoms): 143 to 373 s each on 8 vCPUs (AMD EPYC).", "r²SCAN+rVV10 points that settle a minimum, and its search for lower states, in the DFT code, 2 runs (81 atoms): 558 to 1,397 s each on 16 vCPUs (AMD EPYC 9755, Intel Xeon).", "r²SCAN+rVV10 points that settle a saddle, and its search for lower states, in the DFT code (81 atoms): 1,318 s on 16 vCPUs (Intel Xeon Platinum 8488C).", "r²SCAN+rVV10 single point of a clean slab, with the search for lower states, in the DFT code (80 atoms): 640 s on 16 vCPUs (Intel Xeon).", "r²SCAN+rVV10 states of a free atom in the DFT code (1 atoms): 25 s on 8 vCPUs (AMD EPYC).", "r²SCAN+rVV10 single points for the adatom's vibrations in the DFT code, 2 runs (81 atoms): 569 to 707 s each on 16 vCPUs (Intel Xeon).", "PBEsol relaxation of a bulk metal in the DFT code (1 atoms): 7 s on 8 vCPUs (AMD EPYC).", "PBEsol relaxation of a clean slab, 2 runs (80 atoms): 19 to 198 s each on 16 vCPUs (AMD EPYC).", "PBEsol single point of a clean slab, with the search for lower states, in the DFT code (80 atoms): 263 s on 16 vCPUs (AMD EPYC).", "PBEsol states of a free atom in the DFT code (1 atoms): 10 s on 8 vCPUs (AMD EPYC).", "PBEsol points that settle a minimum, and its search for lower states, in the DFT code (81 atoms): 953 s on 16 vCPUs (AMD EPYC 9755).", "PBEsol points that settle a saddle, and its search for lower states, in the DFT code (81 atoms): 502 s on 16 vCPUs (Intel Xeon).", "RPBE relaxation of a bulk metal in the DFT code (1 atoms): 6 s on 8 vCPUs (AMD EPYC).", "RPBE relaxation of a clean slab, 2 runs (80 atoms): 22 to 198 s each on 16 vCPUs (AMD EPYC).", "RPBE single point of a clean slab, with the search for lower states, in the DFT code (80 atoms): 338 s on 16 vCPUs (AMD EPYC).", "RPBE states of a free atom in the DFT code (1 atoms): 9 s on 8 vCPUs (AMD EPYC).", "RPBE points that settle a minimum, and its search for lower states, in the DFT code (81 atoms): 998 s on 16 vCPUs (Intel Xeon).", "RPBE points that settle a saddle, and its search for lower states, in the DFT code (81 atoms): 342 s on 16 vCPUs (AMD EPYC)."]}